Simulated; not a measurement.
{"material": "TaPt₂ on 4H-SiC(0001)", "family": "contacts to silicon carbide", "design": {"semiconductor": "4H-SiC", "face": "(0001)", "contact": "TaPt2"}, "name": "TaPt₂ on 4H-SiC(0001)", "semiconductor": "4H-SiC", "semiconductor_face": "(0001)", "contact": "TaPt2", "contact_structure": "relaxed from COD 1523693", "contact_space_group": "Cmcm", "spin": "none, so any magnetic order is left out", "terminating_element": null, "segregated_element": null, "method": "Periodic cells of alternating semiconductor and contact, each with two interfaces and its own orientation of the contact, which takes the strain. The learned potential PET-MAD chose each cell's endings and arrangement. Our DFT code then relaxed all but the semiconductor's middle in r²SCAN (PAW, 480 eV). A barrier joins r²SCAN's Fermi level to the bulk's HSE06 band edges through the electrostatic potential in that middle, with spin–orbit coupling in the valence edge. It is the named face's, and the interface energy is the mean of that face's and the opposite one's. The interface energy is against the bulk semiconductor and the strained contact, whose strain energy is the learned potential's, at the chemical potentials given, which are in the middle of any range that is left free, and against the pure element for any added atoms. That with no reservoir has each cell at the potentials that favour it least, of those that the two crystals allow. A relaxation has settled once its forces are under 0.12 eV/Å and the next step promises under 0.03 eV, or once they are under 0.35 eV/Å and two steps have gained under 0.03 eV.", "check_against_measurements": {"summary": "This method failed its comparison with measurements on such contacts. Against 8 published barriers of cleanly laid or reacted contacts on bare 6H-SiC, it was 0.39 eV off (root mean square), and 0.18 eV too high on average. Seven more, on oxygen-covered 3C-SiC, were 0.71 eV too low. Over all 15, the difference between two contacts was 0.51 eV off, which is worse than the 0.41 eV of predicting none, and had the right sign in only 12 of 23 pairs that differ by 0.2 eV or more. Most compounds, and interface energies, are unchecked. The calculated gaps are 0.11 to 0.14 eV under the measured ones in Hara's thesis (Kyoto University). So these values are this method's, and aren't known to be a real contact's.", "properties": {}}, "notes": ["with one cell, the barrier is that of the arrangement found, and another search could give a different one", "on this polar face the barrier is rough, as the potential's slope in the semiconductor's middle is followed in a straight line to the face", "every interface is clean and at 0 K; the search lets the outer 3 to 4 Å of each crystal mix, which for a reactive metal can take up most or all of the contact, as that may be only 11 Å thick", "the search is short and can miss the lowest arrangement, and the barriers have no image lowering or band bending", "the k-mesh is shifted to leave out the zone's centre, so states at a band's very edge aren't sampled; a negative barrier means that the Fermi level lies in the band, and its size is rough", "VASP supplied the band edges' small steps from the k-mesh to the true extrema, and the spin–orbit shift", "the search could add or remove outer atoms, so the element that meets the contact needn't be the one that usually ends this face"], "electron_barrier_eV": 1.47, "hole_barrier_eV": 1.67, "hse06_band_gap_eV": 3.14, "interface_energy_J_per_m2": 1.48, "interface_energy_with_no_reservoir_J_per_m2": 2.21, "values_are": "means over the cells", "cells_without_a_result": 0, "barrier_standard_error_eV": 0.27, "barrier_standard_error_is": "from the 0.27 eV by which such a contact's cells usually scatter", "chemical_potentials_against_the_elements_eV": {"Si": -0.36, "C": -0.36, "Ta": -1.23, "Pt": -0.61}, "cells": [{"contact_face": "(001)", "contact_strains_percent": [-2.3, -3.5], "area_angstrom2": 57.4, "formula": "C56Pt34Si64Ta15", "electron_barrier_eV": 1.47, "hole_barrier_eV": 1.67, "interface_energy_J_per_m2": 1.48, "rough_electron_barrier_at_the_opposite_face_eV": 1.29, "k_mesh": [4, 4, 1], "largest_force_eV_per_angstrom": 0.083, "relaxation_settled": true, "thickest_mixed_layer_angstrom": 1.0, "contact_atoms": 49, "contact_atoms_over_3.6_angstrom_from_the_semiconductors": 31, "structure_from_the_learned_potential": {"lattice_angstrom": [[-1.538, 7.991, 0.0], [-6.152, -5.327, 0.0], [1.858, 4.398, 36.311]], "species": ["Pt", "Pt", "Pt", "Ta", "Ta", "Ta", "Pt", "Pt", "Pt", "Pt", "Pt", "Pt", "Pt", "Pt", "Si", "Si", "Si", "Si", "Si", "Si", "Si", "C", "C", "C", "C", "C", "C", "C", "Si", "Si", "Si", "Si", "Si", "Si", "Si", "C", "C", "C", "C", "C", "C", "C", "Si", "Si", "Si", "Si", "Si", "Si", "Si", "C", "C", "C", "C", "C", "C", "C", "Si", "Si", "Si", "Si", "Si", "Si", "Si", "C", "C", "C", "C", "C", "C", "C", "Si", "Si", "Si", "Si", "Si", "Si", "Si", "C", "C", "C", "C", "C", "C", "C", "Si", "Si", "Si", "Si", "Si", "Si", "Si", "C", "C", "C", "C", "C", "C", "C", "Si", "Si", "Si", "Si", "Si", "Si", "Si", "C", "C", "C", "C", "C", "C", "C", "Si", "Si", "Si", "Si", "Si", "Si", "Si", "C", "C", "C", "C", "C", "C", "C", "Si", "Si", "Si", "Si", "Si", "Si", "Si", "Pt", "Pt", "Pt", "Pt", "Pt", "Ta", "Ta", "Ta", "Si", "Pt", "Pt", "Pt", "Pt", "Pt", "Pt", "Ta", "Ta", "Ta", "Ta", "Ta", "Ta", "Pt", "Pt", "Pt", "Pt", "Pt", "Pt", "Ta", "Ta", "Ta", "Pt", "Pt", "Pt", "Pt", "Pt", "Pt"], "cartesian_positions_angstrom": [[-2.368, 7.073, -13.693], [-5.236, -1.773, -13.665], [-3.609, 2.509, -13.585], [-1.107, 1.719, -13.585], [-5.83, 0.892, -13.572], [-4.224, 5.224, -13.388], [-6.29, 3.509, -13.431], [-1.679, 4.451, -13.26], [-3.331, -0.089, -12.57], [-4.458, -2.546, -11.15], [-0.258, -0.069, -11.142], [-4.695, 2.791, -11.102], [-6.128, -0.282, -11.088], [-1.804, 2.618, -11.08], [-6.248, 1.674, -9.807], [-6.168, -3.516, -9.824], [-4.189, -0.695, -9.737], [-1.835, 4.572, -9.733], [-3.281, 1.525, -9.711], [-4.351, 4.627, -9.715], [-1.686, -1.11, -9.683], [-6.155, -3.549, -7.941], [-6.169, 1.752, -7.916], [-4.578, -0.887, -7.87], [-1.55, 4.439, -7.871], [-3.096, 1.772, -7.851], [-4.601, 4.456, -7.86], [-1.531, -0.893, -7.822], [-6.151, 3.547, -7.294], [-6.137, -1.768, -7.294], [-1.54, 0.892, -7.253], [-4.625, 0.877, -7.227], [-1.54, 6.208, -7.224], [-3.076, 3.545, -7.227], [-3.071, -1.772, -7.189], [-1.534, 0.892, -5.358], [-3.076, 3.548, -5.341], [-6.149, -1.777, -5.381], [-1.534, 6.213, -5.34], [-3.076, -1.777, -5.319], [-4.622, 0.889, -5.342], [-6.154, 3.549, -5.384], [-6.149, -3.549, -4.733], [-1.534, 4.434, -4.723], [-4.62, -0.89, -4.718], [-6.154, 1.78, -4.72], [-1.534, -0.886, -4.715], [-3.076, 1.773, -4.719], [-4.617, 4.434, -4.719], [-6.152, -3.552, -2.836], [-1.538, 4.44, -2.836], [-4.614, -0.888, -2.836], [-6.152, 1.776, -2.836], [-1.538, -0.888, -2.836], [-3.076, 1.776, -2.836], [-4.614, 4.44, -2.836], [-4.614, -2.664, -2.205], [-6.152, 0.0, -2.205], [-3.076, 0.0, -2.205], [-4.614, 2.664, -2.205], [0.0, 0.0, -2.205], [-1.538, 2.664, -2.205], [-3.076, 5.327, -2.205], [-4.614, -2.664, -0.312], [-6.152, 0.0, -0.312], [-3.076, 0.0, -0.312], [-4.614, 2.664, -0.312], [0.0, 0.0, -0.312], [-1.538, 2.664, -0.312], [-3.076, 5.327, -0.312], [-6.152, -3.552, 0.312], [-1.538, 4.44, 0.312], [-4.614, -0.888, 0.312], [-6.152, 1.776, 0.312], [-1.538, -0.888, 0.312], [-3.076, 1.776, 0.312], [-4.614, 4.44, 0.312], [-6.152, -3.552, 2.199], [-1.538, 4.44, 2.199], [-4.614, -0.888, 2.199], [-6.152, 1.776, 2.199], [-1.538, -0.888, 2.199], [-3.076, 1.776, 2.199], [-4.614, 4.44, 2.199], [-1.538, 0.888, 2.83], [-3.076, 3.552, 2.83], [-6.152, -1.776, 2.83], [-1.538, 6.215, 2.83], [-3.076, -1.776, 2.83], [-4.614, 0.888, 2.83], [-6.152, 3.552, 2.83], [-1.537, 0.883, 4.722], [-3.069, 3.55, 4.73], [-6.152, -1.767, 4.73], [-1.543, 6.212, 4.731], [-3.081, -1.772, 4.723], [-4.609, 0.894, 4.723], [-6.151, 3.554, 4.722], [-6.156, -3.546, 5.337], [-1.537, 4.44, 5.371], [-4.614, -0.874, 5.356], [-6.152, 1.772, 5.338], [-1.548, -0.894, 5.355], [-3.064, 1.772, 5.356], [-4.608, 4.443, 5.338], [-6.159, -3.546, 7.215], [-4.607, 4.445, 7.216], [-6.151, 1.772, 7.218], [-3.055, 1.77, 7.252], [-1.554, -0.897, 7.252], [-4.617, -0.866, 7.253], [-1.536, 4.44, 7.286], [-1.541, 7.991, 7.815], [-4.616, -2.659, 7.813], [-4.606, 2.664, 7.817], [-3.085, 5.319, 7.906], [-1.523, 2.66, 7.914], [-6.156, 0.018, 7.91], [-3.076, 0.004, 7.915], [-1.543, 7.987, 9.667], [-4.622, -2.656, 9.665], [-4.6, 2.668, 9.67], [-3.092, 5.309, 9.847], [-6.16, 0.033, 9.855], [-1.51, 2.654, 9.863], [-3.077, 0.004, 9.868], [-4.696, 4.4, 10.376], [-6.068, -3.602, 10.393], [-6.146, 1.882, 10.382], [-1.485, -0.879, 10.422], [-4.634, -0.937, 10.424], [-3.111, 1.819, 10.45], [-1.535, 4.442, 10.53], [-6.212, 3.535, 12.344], [-2.373, 7.157, 12.706], [-4.946, -1.597, 12.69], [-3.525, 2.359, 12.754], [-1.542, 4.401, 12.897], [-4.074, 5.131, 13.021], [-5.813, 0.912, 13.079], [-0.942, 1.836, 13.195], [-3.099, -0.106, 13.248], [-3.832, 3.918, 15.283], [-0.757, 0.395, 15.443], [-2.812, -1.418, 15.356], [-5.395, -0.495, 15.336], [-5.902, 2.151, 15.356], [-1.261, 3.043, 15.571], [-4.85, -3.188, 15.48], [-1.783, 5.712, 15.6], [-3.328, 1.284, 15.542], [-5.584, 0.86, 17.884], [-0.972, 1.733, 18.021], [-4.057, 5.283, 17.902], [-1.982, 7.046, 17.998], [-3.513, 2.61, 17.878], [-5.071, -1.85, 17.813], [-1.48, 4.412, 18.055], [-3.011, -0.027, 17.845], [-6.087, 3.526, 17.884], [-1.791, 5.743, 20.358], [-3.316, 1.306, 20.311], [-4.849, -3.157, 20.313], [-5.91, 2.176, 20.467], [-1.25, 3.085, 20.728], [-2.843, -1.386, 20.347], [-5.414, -0.448, 20.223], [-0.805, 0.449, 20.476], [-3.822, 3.989, 20.317]]}, "structure_relaxed_in_r2scan": {"lattice_angstrom": [[-1.538, 7.991, 0.0], [-6.152, -5.327, 0.0], [1.692, 4.446, 36.254]], "species": ["Pt", "Pt", "Pt", "Ta", "Ta", "Ta", "Pt", "Pt", "Pt", "Pt", "Pt", "Pt", "Pt", "Pt", "Si", "Si", "Si", "Si", "Si", "Si", "Si", "C", "C", "C", "C", "C", "C", "C", "Si", "Si", "Si", "Si", "Si", "Si", "Si", "C", "C", "C", "C", "C", "C", "C", "Si", "Si", "Si", "Si", "Si", "Si", "Si", "C", "C", "C", "C", "C", "C", "C", "Si", "Si", "Si", "Si", "Si", "Si", "Si", "C", "C", "C", "C", "C", "C", "C", "Si", "Si", "Si", "Si", "Si", "Si", "Si", "C", "C", "C", "C", "C", "C", "C", "Si", "Si", "Si", "Si", "Si", "Si", "Si", "C", "C", "C", "C", "C", "C", "C", "Si", "Si", "Si", "Si", "Si", "Si", "Si", "C", "C", "C", "C", "C", "C", "C", "Si", "Si", "Si", "Si", "Si", "Si", "Si", "C", "C", "C", "C", "C", "C", "C", "Si", "Si", "Si", "Si", "Si", "Si", "Si", "Pt", "Pt", "Pt", "Pt", "Pt", "Ta", "Ta", "Ta", "Si", "Pt", "Pt", "Pt", "Pt", "Pt", "Pt", "Ta", "Ta", "Ta", "Ta", "Ta", "Ta", "Pt", "Pt", "Pt", "Pt", "Pt", "Pt", "Ta", "Ta", "Ta", "Pt", "Pt", "Pt", "Pt", "Pt", "Pt"], "cartesian_positions_angstrom": [[-2.309, 7.02, -13.715], [-5.234, -1.798, -13.634], [-3.655, 2.407, -13.584], [-1.132, 1.689, -13.636], [-5.841, 0.836, -13.52], [-4.214, 5.205, -13.36], [-6.299, 3.492, -13.422], [-1.698, 4.374, -13.394], [-3.231, -0.171, -12.615], [-4.496, -2.532, -11.137], [-0.204, -0.192, -11.12], [-4.657, 2.939, -11.097], [-6.142, -0.362, -11.115], [-1.851, 2.616, -11.112], [-6.13, 1.643, -9.831], [-6.217, -3.58, -9.869], [-4.186, -0.676, -9.72], [-1.848, 4.55, -9.752], [-3.328, 1.555, -9.704], [-4.363, 4.732, -9.678], [-1.722, -1.057, -9.656], [-6.16, -3.556, -7.963], [-6.157, 1.748, -7.921], [-4.576, -0.884, -7.858], [-1.557, 4.444, -7.882], [-3.101, 1.775, -7.843], [-4.6, 4.467, -7.838], [-1.533, -0.889, -7.798], [-6.155, 3.545, -7.308], [-6.14, -1.772, -7.315], [-1.541, 0.899, -7.254], [-4.626, 0.881, -7.215], [-1.532, 6.216, -7.228], [-3.079, 3.546, -7.225], [-3.073, -1.765, -7.17], [-1.539, 0.892, -5.355], [-3.076, 3.552, -5.338], [-6.151, -1.78, -5.387], [-1.532, 6.21, -5.338], [-3.076, -1.773, -5.305], [-4.622, 0.889, -5.331], [-6.156, 3.55, -5.383], [-6.152, -3.55, -4.739], [-1.532, 4.433, -4.727], [-4.624, -0.889, -4.72], [-6.155, 1.78, -4.723], [-1.532, -0.885, -4.718], [-3.076, 1.777, -4.721], [-4.618, 4.435, -4.723], [-6.152, -3.552, -2.836], [-1.538, 4.44, -2.836], [-4.614, -0.888, -2.836], [-6.152, 1.776, -2.836], [-1.538, -0.888, -2.836], [-3.076, 1.776, -2.836], [-4.614, 4.44, -2.836], [-4.614, -2.664, -2.205], [-6.152, 0.0, -2.205], [-3.076, 0.0, -2.205], [-4.614, 2.664, -2.205], [0.0, 0.0, -2.205], [-1.538, 2.664, -2.205], [-3.076, 5.327, -2.205], [-4.614, -2.664, -0.312], [-6.152, 0.0, -0.312], [-3.076, 0.0, -0.312], [-4.614, 2.664, -0.312], [0.0, 0.0, -0.312], [-1.538, 2.664, -0.312], [-3.076, 5.327, -0.312], [-6.152, -3.552, 0.312], [-1.538, 4.44, 0.312], [-4.614, -0.888, 0.312], [-6.152, 1.776, 0.312], [-1.538, -0.888, 0.312], [-3.076, 1.776, 0.312], [-4.614, 4.44, 0.312], [-6.152, -3.552, 2.199], [-1.538, 4.44, 2.199], [-4.614, -0.888, 2.199], [-6.152, 1.776, 2.199], [-1.538, -0.888, 2.199], [-3.076, 1.776, 2.199], [-4.614, 4.44, 2.199], [-1.538, 0.888, 2.83], [-3.076, 3.552, 2.83], [-6.152, -1.776, 2.83], [-1.538, 6.215, 2.83], [-3.076, -1.776, 2.83], [-4.614, 0.888, 2.83], [-6.152, 3.552, 2.83], [-1.536, 0.882, 4.719], [-3.07, 3.55, 4.731], [-6.154, -1.77, 4.728], [-1.544, 6.209, 4.73], [-3.081, -1.773, 4.719], [-4.611, 0.891, 4.72], [-6.152, 3.55, 4.72], [-6.155, -3.55, 5.338], [-1.538, 4.438, 5.376], [-4.616, -0.877, 5.357], [-6.153, 1.77, 5.341], [-1.549, -0.895, 5.356], [-3.065, 1.768, 5.355], [-4.611, 4.443, 5.34], [-6.157, -3.548, 7.211], [-4.609, 4.445, 7.214], [-6.15, 1.773, 7.218], [-3.058, 1.767, 7.249], [-1.556, -0.9, 7.248], [-4.616, -0.866, 7.251], [-1.539, 4.436, 7.296], [-1.544, 7.989, 7.815], [-4.618, -2.659, 7.818], [-4.604, 2.666, 7.824], [-3.091, 5.319, 7.911], [-1.523, 2.648, 7.917], [-6.153, 0.019, 7.911], [-3.075, 0.0, 7.924], [-1.545, 7.988, 9.66], [-4.621, -2.66, 9.662], [-4.595, 2.671, 9.673], [-3.091, 5.315, 9.858], [-6.151, 0.03, 9.86], [-1.511, 2.647, 9.86], [-3.073, 0.0, 9.869], [-4.706, 4.398, 10.396], [-6.061, -3.603, 10.4], [-6.15, 1.888, 10.36], [-1.477, -0.872, 10.436], [-4.624, -0.949, 10.429], [-3.112, 1.819, 10.462], [-1.535, 4.434, 10.53], [-6.192, 3.476, 12.328], [-2.37, 7.139, 12.727], [-4.946, -1.65, 12.697], [-3.514, 2.337, 12.801], [-1.534, 4.385, 12.902], [-4.059, 5.118, 13.034], [-5.784, 0.837, 13.001], [-0.949, 1.815, 13.148], [-3.107, -0.153, 13.28], [-3.902, 3.903, 15.264], [-0.793, 0.419, 15.401], [-2.818, -1.399, 15.39], [-5.385, -0.468, 15.301], [-5.978, 2.171, 15.136], [-1.286, 3.086, 15.486], [-4.894, -3.159, 15.409], [-1.821, 5.732, 15.57], [-3.35, 1.309, 15.578], [-5.671, 0.852, 17.809], [-1.057, 1.737, 18.008], [-4.151, 5.278, 17.931], [-2.073, 7.046, 17.955], [-3.63, 2.602, 17.867], [-5.172, -1.857, 17.732], [-1.589, 4.406, 17.94], [-3.106, -0.045, 17.858], [-6.187, 3.502, 17.665], [-1.814, 5.741, 20.331], [-3.348, 1.3, 20.352], [-4.896, -3.157, 20.262], [-5.895, 2.192, 20.245], [-1.304, 3.076, 20.578], [-2.861, -1.361, 20.352], [-5.45, -0.45, 20.141], [-0.791, 0.448, 20.395], [-3.862, 4.021, 20.301]]}}], "notes_on_the_results": {"notes": ["the search could add or remove atoms at the chemical potentials given, as if from a reservoir, and the interface energy includes what that gained; had the two crystals been their only source, with pure elements left over, the same cells would give 2.21 J/m², or less if those elements reacted in turn"]}, "run_times": ["structure search with the learned potential PET-MAD, 2 runs (169 to 236 atoms): 830 to 977 s each on 16 vCPUs (AMD EPYC, Intel Xeon).", "r²SCAN relaxation in our DFT code (169 atoms): 285 s on 16 vCPUs (AMD EPYC).", "r²SCAN single point in our DFT code (169 atoms): 751 s on 16 vCPUs (Intel Xeon)."]}